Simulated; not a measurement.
{"property": "capture of carriers at a defect's level", "host": "wurtzite AlN", "formula": "AlN", "space_group": "P6_3mc", "defect": "Si on a site of Al next to Y on a site of Al", "symbol": "Si_Al–Y_Al", "level": "(0/-1)", "series": ["Capture at the levels of Si_Al–Y_Al in wurtzite AlN", "Capture at the (0/-1) level of Si_Al in wurtzite AlN, alone and with a neighbouring defect", "Capture at the (0/-1) level of Y_Al in wurtzite AlN, alone and with a neighbouring defect"], "method": "Every value is calculated by DFT, and not measured, in our plane-wave PAW DFT code. Each is under its method's name: the screened hybrid HSE06; DD-r²SCAN, which is r²SCAN with a share of 1/ε∞ = 0.236 of unscreened exact exchange; the middle-range hybrid HISS; or plain r²SCAN, whose gap is too narrow. The cell has 160 sites, on r²SCAN's lattice, with one mean-value k-point and smooth cutoffs centred on 480 eV (HSE06 and HISS) and 510 eV (DD-r²SCAN and r²SCAN). Each charge's start came from a search of many sites, shapes and spins in r²SCAN and HSE06, on an earlier build. HSE06 relaxed those starts. To find two states that a downhill path joins, one charge's structure is then given the other charge and relaxed. Each method relaxed both states at those spins, and followed each along the line through the minima, with closed shells kept unpolarised. Lower electronic states were searched for at both minima's structures, and not at the other points. The points take a looser SCF tolerance than the default, which moved a test's energy by under 0.2 meV. Where the carrier leaves its orbital on the defect, the difference of the two curves is extended as a straight line. Levels have Kumagai and Oba's correction (Phys. Rev. B 89, 195205), and count from that method's own band edges. The ions beyond the cell are added, as a second vibration that a point charge displaces, to the relaxation energies, Huang–Rhys factors, light, barriers and cross-sections. Cross-sections follow Alkauskas, Yan and Van de Walle (Phys. Rev. B 90, 075202), on each method's anharmonic curves. All take HSE06's electron–phonon coupling with the bands within 26 meV of the edge, uncorrected for the cell's charge, and a point charge's Sommerfeld factor at HSE06's harmonic mean mass. That analysis is by our own code. There is no spin–orbit coupling, dispersion term, vibrational entropy or narrowing of the gap by vibrations.", "lab_check": {"result": "This kind missed most of the marks that were set before it was compared with measurements. Only its levels passed. The figures are HSE06's, mostly for Si, Ge and GaN, and no gate oxide or silicon nitride was checked.", "levels": "Passed in HSE06 and DD-r²SCAN, and missed in the other two. 55 of 57 were found, and missed by 0.13 eV on average (10% of the gap), and by up to 0.67. DD-r²SCAN's missed by 0.13, HISS's by 0.18 and r²SCAN's by 0.28. Differences within a host missed by 0.14 eV, which is 90% of their mean size, though those over 0.2 eV had the right sign in 93% of pairs. The only three in oxides (Ga₂O₃ and ZnO) were all about 0.4 eV too shallow (34 to 71% of their depth). HSE06's gaps of GaN and AlN are 8% too narrow, and the other hybrids' 5 to 16% too wide. Oxides' gaps may be further off.", "relaxation_energies": "Missed. 20 were too large by 0.17 eV on average (53% of the measured mean), as an offset and not a factor, and the other hybrids' were larger still. In GaN about 0.07 eV of that comes from how the measured ones are defined. Changes within a host were good to 28%, and those over 0.1 eV had the right sign in 96% of pairs. Ten phonon energies were 37% too low, largely as they leave out the ions beyond the cell.", "light": "Missed. All 16 energies were too low, by 0.45 eV on average (17%; DD-r²SCAN's missed by 12% and HISS's by 11%) and by up to 1.3 in ZnO, though changes over 0.2 eV within a host all had the right sign. Ten widths in GaN were within 11% on average, but their order was unreliable.", "cross_sections": "Missed badly. 30 of 44 got a value. The 16 that release under three times their relaxation energy were off by a median factor of 10, and by up to 10⁵. The other 14 were off by a median factor of about 6,000, and by up to 10¹⁰ or more, nearly all too low, as were all 7 at attractive centres.", "barriers": "Missed. The cross-sections' own had a value for only 11, which missed by 0.02 eV on average, or as much as their size. Of the 16 classical barriers on the curves, 8 were under 0.1 eV, and the rest were 0.12 to 2.3 eV. So a high barrier or a small cross-section here doesn't show that the real capture is slow."}, "known_error": "A random sample, of 69 levels of 25 defects, was repeated in HSE06 in a cell about twice as large, at one k-point. In gaps over 2 eV the levels moved by 0.3% of the gap on average, the relaxation energies by 1.5% of their mean and the barriers by 5% of theirs. In narrower gaps those were 1.3%, 7% and 27%, the last mostly in a few cases. Cross-sections typically moved under twofold, but at worst by over 10⁵ (in Ge). By the later, fuller set of those repeats, about one in nine distances between the minima, and one in seven Huang–Rhys factors, moved by 10% or more. Searching 26 crossings in all coordinates changed their barriers by about 20% of their mean, and lowered 5 by over 0.1 eV. In a small cell, VASP's HSE06 repeated 172 sums of the two relaxation energies to 0.3% of their mean in the wider gaps, and to 0.5% in the narrower. In one more it ended in another electronic state, and was 55% higher. A barrier that rests on an extended curve is rough. Searching 61 defects again, with three times the random moves, found a lower state at 7 of their 183 stable charges (4%).", "definitions": "Q is the mass-weighted distance along the straight line from the higher charge's minimum (x = 0) to the lower's (x = 1). A charge's relaxation energy is its energy at the other's structure above its own minimum. Its phonon energy is from the cell's curvature along Q about that minimum, and its Huang–Rhys factor counts the phonons in its relaxation. A barrier on the curves is the least classical energy at which the two states meet, with the carrier at its band's edge. Tunnelling or a crossing off the line can make a real activation energy far lower, and a repulsive centre's field adds to it. Marcus's is (released − λ)²/4λ, for the mean relaxation energy λ, where the two are within twofold. A capture is inverted if it releases more than the final charge's relaxation energy. Light's energies are vertical ones, between the level and that band's edge. They're given where they lie in the gap and both charges keep the carrier on the defect, and don't show that it glows. A width is at half height, for a Gaussian. It takes one vibration along the line for all those in the cell, and so is narrower than they would give wherever soft and stiff ones both take part. A cross-section is for direct capture by many phonons alone, into one final structure, and is the coefficient over √(3kT/m), with the density-of-states mass. It leaves out capture through excited or hydrogen-like states, other vibrations, Auger capture and light, so a real one can be far larger. The carrier is taken to be in its band, though many oxides trap holes by themselves. A host's atom between the sites, with an empty site beside it, has sometimes just swung aside by about 1 Å, with its bonds whole. A small v is a vacancy.", "band_gap_eV": {"HSE06": 5.59, "DD-r²SCAN": 6.65, "HISS": 6.62, "r²SCAN": 4.91}, "level_above_valence_band_eV": {"HSE06": 5.36, "DD-r²SCAN": 5.99, "HISS": 5.95, "r²SCAN": 4.85}, "distance_between_the_minima_u½Å": {"HSE06": 2.15, "DD-r²SCAN": 2.55, "HISS": 2.82, "r²SCAN": 2.22}, "longest_move_of_an_atom_Å": {"HSE06": 0.34, "DD-r²SCAN": 0.41, "HISS": 0.46, "r²SCAN": 0.36}, "part_of_each_relaxation_energy_from_ions_beyond_the_cell_eV": 0.2, "states": [{"charge": 0, "net_spin_μB": 1, "structure_in_HSE06": "One Si lies on a 4-fold site of Al, with 4 N at 1.76 to 1.87 Å. One Y lies on a 4-fold site of Al, with 5 N at 2.15 to 2.92 Å. Those two atoms are 2.96 Å apart.", "relaxation_energy_eV": {"HSE06": 1.57, "DD-r²SCAN": 1.8, "HISS": 1.96, "r²SCAN": 1.57}, "phonon_energy_meV": {"HSE06": 53, "DD-r²SCAN": 54, "HISS": 55, "r²SCAN": 53}, "Huang_Rhys_factor": {"HSE06": 28.0, "DD-r²SCAN": 31.0, "HISS": 34.0, "r²SCAN": 28.0}}, {"charge": -1, "net_spin_μB": 0, "structure_in_HSE06": "One Si lies 0.45 Å from a 4-fold site of Al, with 4 N at 1.80 to 2.27 Å and 1 Al at 2.57 Å. One Y lies on a 4-fold site of Al, with 5 N at 2.16 to 2.94 Å and 1 Si at 2.72 Å. Those two atoms are 2.72 Å apart.", "relaxation_energy_eV": {"HSE06": 1.12, "DD-r²SCAN": 1.24, "HISS": 1.32, "r²SCAN": 1.05}, "phonon_energy_meV": {"HSE06": 49, "DD-r²SCAN": 44, "HISS": 43, "r²SCAN": 47}, "Huang_Rhys_factor": {"HSE06": 20.0, "DD-r²SCAN": 25.0, "HISS": 28.0, "r²SCAN": 20.0}}], "electron_capture": {"reaction": "Si_Al–Y_Al(0) + e⁻ → Si_Al–Y_Al(-1)", "centre": "neutral", "energy_released_eV": {"HSE06": 0.23, "DD-r²SCAN": 0.65, "HISS": 0.67, "r²SCAN": 0.06}, "Marcus's_barrier_eV": {"HSE06": 0.23, "DD-r²SCAN": 0.12, "HISS": 0.14, "r²SCAN": 0.3}, "absorbed_light_that_frees_the_carrier_eV": {"HSE06": 1.81, "DD-r²SCAN": 2.45, "HISS": 2.62, "r²SCAN": 1.62}, "direct_multiphonon_cross_section_at_300_K_cm²": {"HSE06": 1.2e-17, "DD-r²SCAN": 2.8e-15, "HISS": 1.4e-15, "r²SCAN": 5e-19}, "its_range_among_the_hybrids_in_decades": 2.4, "in_HSE06": {"coupling_eV_per_u½Å": 0.13, "coupling_taken_at": "Si_Al–Y_Al(-1)", "Sommerfeld_factor_at_300_K": 1.0, "coefficient_at_300_K_cm³_per_s": 2.5e-10, "cross_section_cm²": {"150 K": 4.4e-19, "450 K": 7.9e-17}, "its_activation_energy_near_300_K_eV": 0.13}}, "hole_capture": {"reaction": "Si_Al–Y_Al(-1) + h⁺ → Si_Al–Y_Al(0)", "centre": "attractive", "energy_released_eV": {"HSE06": 5.36, "DD-r²SCAN": 5.99, "HISS": 5.95, "r²SCAN": 4.85}, "barrier_rests_on_an_extended_curve_in": "r²SCAN", "barrier_on_the_curves_eV": {"HSE06": "over 2.5", "DD-r²SCAN": "over 2.5", "HISS": "over 2.5", "r²SCAN": "over 2.5"}, "Marcus's_barrier_eV": {"HSE06": "over 2.5", "DD-r²SCAN": "over 2.5", "HISS": "over 2.5", "r²SCAN": 2.39}, "emitted_light_eV": {"HSE06": 3.79, "DD-r²SCAN": 4.2, "HISS": 4.0, "r²SCAN": 3.28}, "its_width_at_0_K_eV": {"HSE06": 0.71, "DD-r²SCAN": 0.7, "HISS": 0.69, "r²SCAN": 0.69}, "doubts_on_the_cross_section": "In HSE06 the capture releases over three times its relaxation energy, where one vibration gives far too little, and other routes usually take over. An attractive centre often captures much faster through its hydrogen-like states.", "direct_multiphonon_cross_section_at_300_K_cm²": {"HSE06": "under 1e-24", "DD-r²SCAN": "under 1e-24", "HISS": "under 1e-24", "r²SCAN": "under 1e-24"}, "in_HSE06": {"coupling_eV_per_u½Å": 0.022, "coupling_taken_at": "Si_Al–Y_Al(-1)", "Sommerfeld_factor_at_300_K": 16.0}}, "agreement_between_methods": {"the_level_lies": {"in the gap's upper half": "HSE06, DD-r²SCAN, HISS and r²SCAN"}, "the_lower_barrier_on_the_curves_is": {"the electron's": "HSE06, DD-r²SCAN, HISS and r²SCAN"}, "the_electron's_capture_is": {"not inverted": "HSE06, DD-r²SCAN, HISS and r²SCAN"}, "the_hole's_capture_is": {"inverted": "HSE06, DD-r²SCAN, HISS and r²SCAN"}, "range_of_λ_among_the_hybrids_as_percent_of_its_mean": 19}, "atoms_in_HSE06": {"orbital_that_takes_the_carrier": "By Löwdin's projections at x = 0.5 and one k-point, which can make like atoms differ, it has 25% on Si1 (mostly p), 20% on Y1 (mostly d), 11% on Al1 (mostly p) and 8% on N2 (mostly p), and 3% on the half of the atoms that is furthest from the defect.", "bonds_and_near_distances_that_change_most_Å_from_0_to_-1": ["N4–Si1 1.869 → 2.267", "Al1–Si1 2.967 → 2.569", "Si1–Y1 2.96 → 2.72", "N8–Al1 1.918 → 1.994", "Al4–N4 1.934 → 1.873", "Al2–N4 1.940 → 1.881", "N2–Al3 1.896 → 1.844"], "columns": "atom | place at x = 0, in Å from the defect's middle | move to x = 1, in Å | moments at x = 0 and 1, in μB | Bader charges likewise", "nearest_atoms": ["Si1 | -0.76 1.27 0.06 | -0.02 -0.33 0.08 | 0.21 0.00 | 2.73 1.84", "Y1 | 0.76 -1.27 -0.06 | 0.00 -0.03 0.01 | 0.21 0.00 | 1.89 1.90", "N1 | 0.77 0.85 -0.70 | 0.03 -0.01 -0.01 | 0.06 0.00 | -2.39 -2.36", "N2 | -2.29 0.57 -0.60 | -0.09 0.04 -0.05 | 0.08 0.00 | -2.51 -2.47", "N3 | -0.76 1.41 1.87 | -0.01 0.00 0.06 | 0.06 0.00 | -2.48 -2.47", "N4 | -0.80 3.05 -0.51 | 0.01 0.06 -0.01 | 0.00 0.00 | -2.44 -2.39", "N5 | -0.97 -2.39 -0.69 | 0.01 -0.04 -0.02 | 0.02 0.00 | -2.37 -2.36", "N6 | 2.58 -2.36 -0.65 | 0.04 -0.01 -0.02 | 0.02 0.00 | -2.38 -2.39", "N7 | 0.81 -1.34 2.16 | 0.01 -0.01 0.02 | 0.02 0.00 | -2.38 -2.38", "Al1 | -2.27 -1.28 0.04 | 0.09 0.07 0.02 | 0.10 0.00 | 2.45 2.45", "Al2 | -0.77 3.13 -2.44 | 0.00 0.00 0.05 | 0.00 0.00 | 2.48 2.48", "Al3 | -3.88 1.40 0.01 | -0.02 0.03 0.00 | 0.01 0.00 | 2.48 2.48", "Al4 | 0.79 4.03 0.02 | -0.03 -0.01 -0.01 | 0.00 0.00 | 2.48 2.48", "N8 | -3.85 -2.19 -0.56 | 0.03 0.02 0.01 | 0.00 0.00 | -2.48 -2.47"]}, "curves_in_HSE06": {"columns": "x | Q in u½Å | the cell's energy in eV above its own minimum, of Si_Al–Y_Al(0) | of Si_Al–Y_Al(-1). Brackets mark a point that the curve leaves out, as one charge's electrons are changing their state there or before it, and a dash one that wasn't obtained.", "points": ["-1.07 | -2.31 | 2.656 | –", "-0.84 | -1.81 | 1.449 | –", "-0.59 | -1.26 | 0.636 | (1.829)", "-0.31 | -0.67 | 0.164 | (1.359)", "0.00 | 0.00 | 0.000 | 0.918", "0.25 | 0.54 | 0.092 | 0.577", "0.50 | 1.07 | 0.356 | 0.282", "0.75 | 1.61 | 0.783 | 0.077", "1.00 | 2.15 | 1.375 | 0.000", "1.34 | 2.89 | 2.474 | 0.175", "1.63 | 3.50 | 3.641 | 0.627", "1.91 | 4.11 | 5.070 | 1.425", "2.20 | 4.72 | 6.769 | 2.627"]}, "host_crystal": {"primitive_cell_Å": ["3.1071 0.0000 0.0000", "-1.5536 2.6908 0.0000", "0.0000 0.0000 4.9789"], "supercell_matrix": [[-4, 0, 0], [1, -2, 2], [2, 5, 0]], "nearest_image_Å": 12.4, "means_over_directions_in_r²SCAN": {"optical_permittivity": 4.24, "static_permittivity": 8.23, "mean_longitudinal_optical_phonon_meV": 113}, "masses_of_one_band_and_valley_in_HSE06": {"electron": {"density_of_states": 0.3, "harmonic_mean": 0.3}, "hole": {"density_of_states": 1.6, "harmonic_mean": 0.64}}}, "run_times": ["HSE06 relaxation and search for lower electronic states in our DFT code, 3 runs (160 atoms): 17 to 22 s each on one H100.", "HSE06 in our DFT code: both charges' relaxations, the points of both curves, and the searches for lower electronic states (160 atoms): 162 s on one H100.", "HSE06 relaxation of the perfect supercell, and band edges in the primitive cell, in our DFT code (160 atoms): 16 s on one H200.", "HSE06 electron–phonon couplings with the band edges in our DFT code (160 atoms): 51 s on one H100.", "DD-r²SCAN in our DFT code: both charges' relaxations, the points of both curves, and the searches for lower electronic states (160 atoms): 163 s on one H100.", "DD-r²SCAN relaxation of the perfect supercell, and band edges in the primitive cell, in our DFT code (160 atoms): 17 s on one H200.", "HISS in our DFT code: both charges' relaxations, the points of both curves, and the searches for lower electronic states (160 atoms): 205 s on one H100.", "HISS relaxation of the perfect supercell, and band edges in the primitive cell, in our DFT code (160 atoms): 34 s on one H200.", "r²SCAN in our DFT code: both charges' relaxations, the points of both curves, and the searches for lower electronic states (160 atoms): 612 s on 32 vCPUs (AMD EPYC 9755).", "r²SCAN relaxation of the perfect supercell, and band edges in the primitive cell, in our DFT code (160 atoms): 12 s on one H200."]}